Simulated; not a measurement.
{"formula": "ScZrGa4", "space_group": "Immm", "property": "orbital make-up of the electronic states", "method": {"name": "r²SCAN, with Löwdin's projections of the states", "program": "our DFT code", "known_error": "In our tests on 61 crystals, our DFT code and VASP agreed within 0.05 eV on a centre and 1 point on a share nine times in ten, but another choice of orbitals often changes a share by 10 to 60% of itself, and typically moves a centre by 0.1 eV, or by 0.3 for an early metal's d and 0.7 for a metal's p."}, "notes": ["Our DFT code projects the states on free atoms' orbitals, made orthogonal by Löwdin's method, and our own script averages over energy, so counts and shares are approximate.", "A shell's centre is the mean energy of the middle 80% of its filled states, over all its element's atoms, and its marks are the means around their 10% and 90% points. Its count includes its share of the bonds, so a formally empty shell has one too.", "Energies are from the Fermi level, and states are counted down to −17 eV. A shell may have gaps between its marks, so its centre is a mean and needn't be a level. Weight in a distant band can pull a mark far out, and the centre too.", "Densities of states are of both spins, and are converged to about 5%, except beside narrow peaks and in dips. Those at the Fermi level are averaged over about 0.1 eV, so beside a steep edge they take in its tail.", "The rest of the states lies in shells that aren't named, such as most elements' outer s, or in no orbital, as between the atoms. Most metals' empty p shells aren't projected on, so their neighbours' counts and shares take in part of that weight.", "The d shell of Sc is wide enough to take in part of the neighbours' states, so its weight in the filled states and at the Fermi level can be too high."], "caution": "The crystal's structure or ground state is in some doubt; see the notes after the results.", "values": {"filled_shells": {"Sc 3d": {"electrons_per_atom": 2.0, "centre_eV": -2.15, "lower_mark_eV": -6.7, "upper_mark_eV": -0.3}, "Zr 4d": {"electrons_per_atom": 3.2, "centre_eV": -2.38, "lower_mark_eV": -6.8, "upper_mark_eV": -0.5}, "Ga 4s": {"electrons_per_atom": 0.9, "centre_eV": -7.93, "lower_mark_eV": -10.4, "upper_mark_eV": -3.9}, "Ga 4p": {"electrons_per_atom": 2.3, "centre_eV": -3.95, "lower_mark_eV": -8.5, "upper_mark_eV": -1.3}}, "states_at_the_fermi_level_per_eV_per_atom": 0.3, "mean_states_per_eV_per_atom_in_ranges_from_the_fermi_level": {"−1.5 to 0 eV": 0.39, "−0.3 to 0 eV": 0.31, "0 to 0.3 eV": 0.32, "0 to 1.5 eV": 0.55}, "shares_at_the_fermi_level_percent": {"Sc 3d": 31, "Zr 4d": 30, "Ga 4p": 29, "Ga 4s": 6, "the rest": 3}, "states_at_the_fermi_level_per_eV_per_atom_of_its_element": {"Sc 3d": 0.56, "Zr 4d": 0.55, "Ga 4s": 0.028, "Ga 4p": 0.13}}, "structure": {"cell": {"a": 4.234, "b": 6.723, "c": 7.353}, "sites": [["Sc", "2a", 0, 0, 0], ["Zr", "2d", 0.5, 0, 0.5], ["Ga", "8l", 0, 0.2554, 0.3338]], "relaxed_in": "r²SCAN", "starting_structure": "a calculated one from the Alexandria database"}, "ground_state": {"method": "r²SCAN", "program": "our DFT code", "energy_above_hull_meV_per_atom": 57, "magnetic_order": "none"}, "notes_on_the_results": {"notes": ["Within 1.5 eV of the Fermi level the density of states, per eV and atom and averaged over about 0.1 eV, is highest (1.11) at the upper end of that range. Within 1.5 eV of the Fermi level it is lowest (0.27) at −0.55 eV.", "The remaining notes are on the crystal's structure and ground state.", "Another structure of this formula, one built by analogy with a form of ScZrB₄, in space group Imm2, lies 56 meV per atom below the crystal."]}, "run_times": {"this_property": ["Our DFT code, r²SCAN single point with density of states (6 atoms, 10×10×10 k-mesh, 18×18×18 k-mesh for the density of states): 23 s on 16 vCPUs (AMD EPYC)."]}}